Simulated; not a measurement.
{"formula": "NdOCl", "space_group": "P4/nmm", "property": "point defect", "of": {"defect": "N on O's site"}, "method": {"name": "HSE06 supercell at one k-point, with the atoms held where r²SCAN left them after a search in PBEsol, and corrected for its size", "program": "VASP 6.6.1, with our DFT code for the band gap and the permittivities, and pydefect 0.10.1 for the correction"}, "notes": ["Charges from +3 to −1 were calculated, in a supercell of 48 atoms whose images lie 10.6 Å apart. There, at one mean-value k-point, away from Γ, VASP relaxed 21 defect structures with PBEsol, and then, with r²SCAN, the best at each charge that the defect held. A relaxation stops, often at its first step in the second functional, once it is predicted to gain under 4 meV more in the first or 8 meV in the second, and that gain is counted. One that runs out of steps may have up to 50 meV left. The size correction (after Kumagai and Oba) uses a static permittivity of 10.1 to 15.4 by axis.", "Only the nearest neighbours are listed, so longer bonds may be left out.", "The remaining notes are on the crystal's structure and ground state.", "Nd is calculated as trivalent, with its 4f electrons held in the core, so their moment and levels are left out. Its PAW file is pslibrary's, regenerated with an added f projector that was set by agreement with VASP.", "The gap in r²SCAN is usually too narrow, but the 4f levels that are left out, above all Pr's and Tb's, can really lie inside a wide gap, and make the real one narrower still."], "caution": "Some of these results are doubtful; see the notes after them.", "values": {"host_band_gap_eV": 6.07, "stable_charges": [3, 2, 0, -1], "transition_levels": [{"charges": "+3/+2", "above_valence_band_eV": 0.87, "below_conduction_band_eV": 5.2}, {"charges": "+2/0", "above_valence_band_eV": 2.06, "below_conduction_band_eV": 4.01}, {"charges": "0/-1", "above_valence_band_eV": 2.11, "below_conduction_band_eV": 3.95}]}, "structure": {"origin_choice": 2, "cell": {"a": 4.051, "c": 6.805}, "sites": [["Nd", "2c", 0.25, 0.25, 0.1739], ["O", "2a", 0.75, 0.25, 0], ["Cl", "2c", 0.25, 0.25, 0.6284]], "relaxed_in": "r²SCAN", "starting_structure": "a measured one from the Crystallography Open Database"}, "ground_state": {"method": "r²SCAN", "program": "our DFT code", "energy_above_hull_meV_per_atom": 0, "magnetic_order_without_4f_moments": "none"}, "notes_on_the_results": {"notes": ["VASP then ran HSE06 on five of the defect's structures and on the perfect cell, with the atoms held. Those are the states that were stable in r²SCAN or might become so, and the hybrid hasn't tested any other charge. The valence-band top is the perfect cell's highest level, moved by r²SCAN's step from its k-point to the true top, and the gap of 6.1 eV is HSE06's by our DFT code. The 4f electrons of Nd are held in the core, so any band edge, level or trapping that they would bring is left out.", "As the Fermi level rises through the gap, the defect's charge goes from +3 to +2, then 0, then −1. (+3/+2) lies 0.87 eV above the valence-band top and 5.20 eV below the conduction-band bottom. (+2/0) lies 2.06 eV above the valence-band top and 4.01 eV below the conduction-band bottom. It takes more than one electron at once (negative U), and there the charge +1 lies 0.52 eV higher. (0/−1) lies 2.11 eV above the valence-band top and 3.95 eV below the conduction-band bottom.", "Counting from the valence-band top, the study from r²SCAN's energies, in the same gap, has (+3/+2) at 0.72 eV; (+2/0) at 1.96 eV; (0/−1) at 2.33 eV.", "At a charge of −1, it has 4 Nd at 2.29 Å, where O had 4 Nd at 2.35 Å. At a charge of 0, with one unpaired electron and 73% of the atoms' spin on one N, it has 4 Nd at 2.38 Å and 4 O at 2.80 to 2.90 Å, where O had 4 Nd at 2.35 Å and 4 O at 2.86 Å. At a charge of +2, with one unpaired electron and 87% of the atoms' spin on one N and one O, it has 1 O at 1.37 Å and 2 Nd at 2.43 Å, where O had 4 Nd at 2.35 Å (of which 2 Nd are now 2.75 Å away), and lies 0.6 Å off the site, and one O atom has moved 0.9 Å towards the defect's site. At a charge of +3, it has 1 O at 1.39 Å, 1 Cl at 1.91 Å and 2 Nd at 2.40 to 2.47 Å, where O had 4 Nd at 2.35 Å (of which 2 Nd are now 3.03 to 3.91 Å away), and lies 1.4 Å off the site.", "HSE06 often makes so wide a gap too narrow, by a few tenths of an eV or, in the widest, by over 2 eV, so levels may lie further from one edge or both than is given, and one just inside the true gap may be missed."], "on_the_method": {"known_error": "Only two deep acceptors' levels were checked, which were 0.06 and 0.13 eV deeper than measured."}}, "run_times": {"this_property": ["Our DFT code, r²SCAN single point (6 atoms, 96 k-points): 6 s on 4 vCPUs (AMD EPYC).", "Our DFT code, HSE06 single point with band energies (6 atoms, 75 k-points, bands at 5 k-points): 35 s on 16 vCPUs (AMD EPYC).", "Our DFT code, r²SCAN single point with band energies (6 atoms, 245 k-points, bands at 4 k-points): 8 s on 4 vCPUs (AMD EPYC).", "Our DFT code, r²SCAN DFPT Γ-point phonons, permittivity and Born charges with their ground state (6 atoms, 96 k-points, 384-point k-mesh for the field's response in a reduced basis, 864-point k-mesh for the sum of the electric susceptibility): 1.7 min on 4 vCPUs (Intel Xeon 6975P-C).", "pydefect, finite-size charge corrections, 27 runs: 2 to 3 s each on 4 vCPUs, summing to 57 s.", "Its runs, timed or not, include those on the perfect crystal, and the semilocal search for the defect's structures."]}}